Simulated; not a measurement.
{"material": "amorphous Si₇₁Y₂₉ oxynitride with 39% N", "nominal_atomic_percent": {"N": 23.72, "O": 37.1, "Si": 27.82, "Y": 11.36}, "how_its_cells_were_made": "The learned potential PET-MAD-S 1.6 cooled 6 melts of about 97 atoms (starting temperature 3800 to 4100 K) at 83 to 90 K/ps, with its pressure corrected to DFT's, to 45% of their starting temperature, and then to 300 K in a few ps. VASP, in r²SCAN+rVV10 without spin, then relaxed each glass's atoms and volume at 0 K. Springs kept the hot anions from pairing. So fast a quench leaves more disorder than a real glass has, and the composition may really crystallise or unmix.", "cells": 6, "density": {"method": "The volume that VASP's r²SCAN+rVV10 gave after the learned potential's quench.", "known_error": "It was 4% from the measured density (root mean square) in 45 oxide glasses and dense films.", "g_per_cm3": 3.55}, "thermal_conductivity": {"method": "Calculated by the harmonic theory of Allen and Feldman, in r²SCAN+rVV10 without spin, by our plane-wave PAW DFT code. That relaxed each cell's atoms again at its volume, to 0.003 eV/Å, and found its force constants by perturbation theory, at 500 eV and Γ. They were interpolated to 4×4×4 wavevectors, with the long-ranged forces of the Born charges. A mode's diffusivity sums its couplings to the others by the heat flux, and we gave that sum's delta function a Gaussian's standard deviation of 1.5 meV, which is four spacings of the lower half of the modes. The modes have Bose–Einstein statistics, and the structure is frozen at every temperature. Anharmonicity, the long free paths of sound waves, any electrons' heat and a film's interfaces are left out.", "known_error": "It usually reads low, and it failed its check on films. For about 55 bulk oxide glasses at room temperature, it gave a median 0.8 of the measured value, and 0.65 to 1.1 for eight in ten. About a quarter of those were measured as diffusivities, which we multiplied by our own heat capacities. For 19 oxide and nitride films the median was 0.8 too, but that range was 0.5 to 1.6, and it predicted the changes between one laboratory's films no better than assuming none. In–Zn and In–Ga–Zn oxides read 0.45 to 0.75, and no oxide of Hf or Zr could be checked. Other temperatures are nearly unchecked, and the cold values can be much lower still, as Si₃N₄'s was at 100 K.", "numerical_tests": "In tests on three to fourteen oxide cells each, other k-points, a higher cutoff or HSE06 moved the value at 300 K by under 2%. Twice the atoms moved Al₂O₃'s by 2%, and SiO₂'s by −1 ± 8%. VASP's force constants, with our own sum, agreed within 3% in two cells.", "at_300_k_w_per_m_k": 0.829, "its_standard_error_over_the_cells": 0.02, "by_cell_at_300_k_w_per_m_k": {"1": 0.831, "2": 0.883, "3": 0.844, "4": 0.752, "5": 0.806, "6": 0.857}, "thermal_diffusivity_at_300_k_mm2_per_s": 0.404, "by_temperature_w_per_m_k": {"100 K": 0.384, "150 K": 0.549, "200 K": 0.671, "250 K": 0.761, "300 K": 0.829, "400 K": 0.921, "500 K": 0.978, "600 K": 1.01}}, "minimum_thermal_conductivity": {"method": "Cahill and Pohl's formula, for comparison, with the speeds of sound from Voigt's averages of VASP's r²SCAN+rVV10 elastic constants. For those a learned potential proposed how the ions follow a strain.", "known_error": "For about 75 oxides and nitrides, the value at 300 K was a median 1.0 times the measured one, and 0.7 to 1.6 for eight in ten. Such cells' Young's moduli average about a fifth under the measured ones, so the speeds are probably a tenth low.", "longitudinal_and_transverse_speeds_km_per_s": [6.62, 3.7], "at_300_k_w_per_m_k": 1.2, "at_high_temperature_w_per_m_k": 1.4}, "thermodynamics": {"method": "Our harmonic sums over the same r²SCAN+rVV10 modes of our DFT code, at constant volume.", "known_error": "They weren't checked against measurements. They leave out anharmonicity, expansion, the glass transition and the configurational entropy.", "heat_capacity_j_per_g_k": {"100 K": 0.201, "150 K": 0.321, "200 K": 0.423, "250 K": 0.508, "300 K": 0.577, "400 K": 0.679, "500 K": 0.745, "600 K": 0.789}, "vibrational_entropy_at_300_k_j_per_k_and_mole_of_atoms": 14.6, "zero_point_energy_mev_per_atom": 95.1}, "vibrations": {"method": "Our sums over the same harmonic r²SCAN+rVV10 modes and Allen–Feldman diffusivities of our DFT code, with the cells pooled. A participation ratio is 1 where all atoms share a mode's energy equally.", "known_error": "They weren't checked against measurements. In four cells of various glasses, VASP's wavenumbers agreed within about 5 cm⁻¹ (root mean square). So small a cell describes the lowest band poorly, and overstates a localised mode's participation ratio.", "columns": ["per cent of the modes", "their mean diffusivity in mm²/s", "per cent of the conductivity at 300 K", "their mean participation ratio at Γ", "per cent of the infrared intensity at Γ, by the Born charges of every cell"], "by_wavenumber_per_cm": {"0 to 100": [4.9, 0.803, 15.2, 0.16, 0.5], "100 to 200": [13.2, 0.532, 26.6, 0.29, 3.0], "200 to 300": [13.2, 0.417, 19.3, 0.43, 4.3], "300 to 400": [13.0, 0.366, 14.9, 0.45, 5.2], "400 to 500": [11.8, 0.338, 10.9, 0.42, 9.9], "500 to 600": [8.7, 0.289, 5.8, 0.36, 7.8], "600 to 700": [6.0, 0.203, 2.3, 0.27, 4.9], "700 to 800": [6.1, 0.166, 1.5, 0.23, 9.4], "800 to 900": [6.9, 0.157, 1.2, 0.17, 17.0], "900 to 1000": [7.1, 0.191, 1.2, 0.17, 19.8], "1000 to 1100": [5.9, 0.229, 0.9, 0.14, 12.5], "1100 to 1200": [2.5, 0.185, 0.2, 0.08, 4.5], "1200 to 1300": [0.5, 0.069, 0.0, 0.03, 1.0]}}, "dielectric_response": {"method": "Perturbation theory in r²SCAN+rVV10 by our DFT code, on a shifted 2×2×2 mesh, with the ions' part from the harmonic modes at Γ. One soft mode can dominate that part in a cell, so these are medians over every cell.", "known_error": "These weren't themselves checked against measurements. In 356 oxide cells both constants were a median 2% above those of a method in VASP, whose static constant erred by about 25% against measured oxides. That one was 1.6 to 1.8 times too high for five of nine films with much La or Zr, and only 0.4 to 0.6 of the four highest measured constants, those of Nb₂O₅, SrTa₂O₆, LaLuO₃ and a bismuth borate.", "electronic_dielectric_constant": 3.45, "static_dielectric_constant": 10.1, "mean_born_charges_e": {"N": -2.34, "O": -2.03, "Si": 3.19, "Y": 3.7}}, "run_times": ["r²SCAN+rVV10 relaxation, perturbation theory with a field and Allen–Feldman sums in our DFT code, 6 runs (97 atoms): 248 to 460 s each on 16 vCPUs (AMD EPYC)."]}